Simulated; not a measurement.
{"formula": "Ca3NiPd2Pt6", "space_group": "R-3m", "property": "magnetic moments under pressure", "method": {"name": "r²SCAN, from cells of slightly less and more volume with the shape and atoms relaxed, at 0 K", "program": "dft", "known_error": "In our tests of r²SCAN on three strongly magnetic metals, the net moment's fall with pressure was within 12% of the measured one in two of them, but three times too small in YFe₂, and in 29 crystals whose d ln m/d ln V was 1 or more, another meta-GGA found no magnetic order in half, and typically differed by a factor of two in the rest."}, "notes": ["The values leave out spin–orbit coupling.", "The remaining notes are on the crystal's structure and ground state.", "r²SCAN can give a metal moments that are too large, or that the real one lacks, and can choose the wrong order."], "structure": {"cell": {"a": 5.36, "c": 25.833}, "sites": [["Ca", "3a", 0, 0, 0], ["Ca", "6c", 0, 0, 0.1413], ["Ni", "3b", 0, 0, 0.5], ["Pd", "6c", 0, 0, 0.3323], ["Pt", "18h", 0.1663, 0.8337, 0.2456]], "relaxed_in": "r²SCAN", "starting_structure": "a calculated one from the Open Quantum Materials Database"}, "values": {"log_moment_slope_with_log_volume": 7.64, "hydrostatic_bulk_modulus_GPa": 143}, "ground_state": {"method": "r²SCAN", "program": "dft", "energy_above_hull_meV_per_atom": 20, "magnetic_order": "antiferromagnetic"}, "notes_on_the_results": {"notes": ["With 2% less and more volume (steps of 0.02 in ln V), and the shape and atoms relaxed, in the same magnetic order, the pressure changes by +3.00 and −2.73 GPa, which is a bulk modulus of 143 GPa. Each 1% of volume changes a by 0.31% and c by 0.37%.", "The integral of the spin density's size, which is 0.10 μB per atom, changes by −17.94% when squeezed and by +12.62% when stretched, so d ln m/d ln V is 7.64."]}, "run_times": {"this_property": ["r²SCAN relaxation in a fixed cell, 7 runs (24 atoms, 225 k-points, spin-polarised): from 84 s (3 steps) to 3.9 min (4 steps) on 16 vCPUs, summing to 15 min."]}}